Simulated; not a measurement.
{"formula": "La2NbO5", "space_group": "Pnma", "property": "vacancy", "of": {"defect": "O vacancy", "charge": 0}, "method": {"name": "r²SCAN supercell, relaxed in a fixed cell", "program": "dft", "known_error": "In 25 pure metals the vacancy's energy was 0.3 eV from the measured one on average and up to 1.1 eV off, and O's in twelve oxides 0.8 eV and up to 1.9; no alloy or metallic compound was checked, and of magnetic compounds only two oxides, whose O vacancies were 0.3 and 0.9 eV too high."}, "notes": ["An element's sites are numbered in the order in which the structure lists them.", "The remaining notes are on the crystal's structure and ground state.", "Without a U, r²SCAN can turn an insulating oxide or halide with moments into a metal.", "r²SCAN can give a metal moments that are too large, or that the real one lacks, and can choose the wrong order."], "caution": "The crystal's structure or ground state is in some doubt; see the notes after the results.", "structure": {"cell": {"a": 11.217, "b": 3.98, "c": 11.443}, "sites": [["La", "4c", 0.0984, 0.25, 0.2218], ["La", "4c", 0.1278, 0.25, 0.5717], ["Nb", "4c", 0.1832, 0.25, 0.881], ["O", "4c", 0.0397, 0.25, 0.7915], ["O", "4c", 0.2333, 0.25, 0.0442], ["O", "4c", 0.2633, 0.25, 0.3826], ["O", "4c", 0.2818, 0.25, 0.7382], ["O", "4c", 0.4969, 0.25, 0.0964]], "relaxed_in": "r²SCAN", "starting_structure": "a calculated one from the Alexandria database"}, "values": {"formation_energy_with_its_atom_put_in_its_element_eV": null, "element_as": null, "change_of_net_moment_muB": null}, "ground_state": {"method": "r²SCAN", "program": "dft", "energy_above_hull_meV_per_atom": 91, "magnetic_order": "ferromagnetic", "kind_of_order_is_decided_in_this_method": false}, "notes_on_the_results": {"notes": ["Its energy isn't settled. Of the 61 atoms over 5.3 Å away, it moves 7 by more than the 0.5 Å that is allowed. The largest such move is O's 0.89 Å, so the supercell may be too small for it, or the crystal unstable. The crystal itself has a lower form, into which the defect lets it relax. With the atom put back, the supercell of 96 atoms relaxes to 13 meV per atom under the crystal, or 1.24 eV in all. There O has moved furthest, by 1.11 Å, and to within 0.1 Å the space group is P1. In a supercell of 96 atoms that repeats every 11.2 Å, the calculation gave 4.07 eV for the vacancy on O3, against O₂ molecules. The vacancy is set against the supercell relaxed without it, which lies 1.24 eV under the undistorted crystal. The cell's net moment changed by −7.99 μB. A lone vacancy's energy in this crystal may be very different, so nothing here counts as a value. A learned potential (PET-OMat) gave DFT its first guess.", "The remaining notes are on the crystal's structure and ground state.", "The magnetic order is undecided, since the lowest states are too close to rank with confidence."]}, "run_times": {"this_property": ["The learned potential PET-OMat, relaxations of a supercell with a vacancy (95 atoms, 5 defect positions): 6.1 min on 16 vCPUs (AMD EPYC).", "r²SCAN relaxation in a fixed cell, 4 runs (3×3×3 k-mesh, spin-polarised): from 12 min (95 atoms, 16 steps) to 20 min (96 atoms, 21 steps) on 16 vCPUs (AMD EPYC), summing to 63 min.", "r²SCAN single point, 4 runs (spin-polarised): from 26 s (32 atoms, 81 k-points) to 7.1 min (95 atoms, 3×3×3 k-mesh) on 16 vCPUs (AMD EPYC), summing to 15 min.", "r²SCAN single point, 2 runs (96 k-points, spin-polarised): 11 min (96 atoms) and 14 min (95 atoms) on 32 vCPUs (AMD EPYC).", "Together these used 36 vCPU-hours.", "Its runs, timed or not, include those on the perfect crystal, but not any shared ones behind its element's energy."]}}